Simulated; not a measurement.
{"formula": "Ba2YSbO6", "space_group": "Fm-3m", "property": "Seebeck coefficient against doping and temperature", "of": {"carriers": "holes"}, "method": {"name": "Boltzmann equation at a constant relaxation time, on HSE06's bands with spin–orbit coupling, as our own script fitted them to its levels and r²SCAN's", "program": "The DFT code and BoltzTraP2 26.3.1"}, "notes": ["BoltzTraP2 interpolated the bands from 69 k-points that symmetry leaves distinct, and misses further points near the edges by about 1 meV.", "Each mass is that of one parabolic band with as many holes and the same conductivity or Seebeck coefficient.", "While one sign of carrier conducts, the coefficient depends on how the relaxation time changes with energy, and not on its length. The second set of values has scattering in proportion to the density of states, which in doped crystals missed measurements by more, nearly always falling short, and sometimes had the wrong sign.", "Doping only moves the Fermi level in the static crystal's bands, which is crude at 10²¹ per cm³. Phonon drag and polarons are left out, and whether the crystal can be so doped or so heated isn't calculated.", "The remaining notes are on the crystal's structure and ground state.", "The gap in r²SCAN is typically 20 to 30% too narrow, by our tests."], "caution": "Some of these results are doubtful; see the notes after them.", "structure": {"cell": {"a": 8.434}, "sites": [["Ba", "8c", 0.25, 0.25, 0.25], ["Y", "4a", 0, 0, 0], ["Sb", "4b", 0.5, 0.5, 0.5], ["O", "24e", 0.2639, 0, 0]], "relaxed_in": "r²SCAN", "starting_structure": "a calculated one from the Materials Project"}, "values": {"net_doping_per_cm3": [1e+18, 1e+19, 1e+20, 1e+21], "seebeck_coefficient_microvolt_per_K": {"300 K": [742, 543, 347, 161], "600 K": [812, 613, 415, 218], "900 K": [843, 645, 446, 248]}, "seebeck_coefficient_with_scattering_by_density_of_states_microvolt_per_K": {"300 K": [678, 480, 289, 136], "600 K": [784, 586, 388, 200], "900 K": [822, 624, 426, 229]}, "conductivity_over_relaxation_time_1e18_per_ohm_m_s": {"300 K": [0.014, 0.14, 1.4, 13], "600 K": [0.013, 0.13, 1.3, 13], "900 K": [0.012, 0.12, 1.2, 11]}, "fermi_level_below_the_valence_band_top_eV": {"300 K": [-0.15, -0.09, -0.03, 0.05], "600 K": [-0.36, -0.24, -0.12, 0.01], "900 K": [-0.59, -0.41, -0.23, -0.04]}, "conductivity_mass_in_electron_masses": {"300 K": [2.1, 2.1, 2.1, 2.1], "600 K": [2.2, 2.2, 2.2, 2.2], "900 K": [2.4, 2.4, 2.4, 2.5]}, "seebeck_mass_in_electron_masses": {"300 K": [6.8, 6.8, 6.9, 6.8], "600 K": [5.9, 5.9, 5.9, 5.6], "900 K": [5.0, 5.0, 5.0, 4.8]}, "highest_power_factor_over_relaxation_time_1e10_W_per_m_K2_s": {"300 K": 34, "600 K": 60, "900 K": 70}, "doping_at_that_power_factor_per_cm3": {"300 K": 1e+21, "600 K": 1e+21, "900 K": 1e+21}, "seebeck_coefficient_at_that_power_factor_microvolt_per_K": {"300 K": 161, "600 K": 218, "900 K": 248}, "gap_of_these_bands_eV": 5.72}, "ground_state": {"method": "r²SCAN", "program": "dft", "energy_above_hull_meV_per_atom": 0, "magnetic_order": "none"}, "notes_on_the_results": {"notes": ["The bands are r²SCAN's, corrected by a fit to HSE06's own levels at 51 k-points. Near the edges the fit misses a point that is left out of it by about 1 meV, on average.", "The bands have a gap of 5.72 eV, against a gap of 4.76 eV in r²SCAN with spin–orbit coupling.", "Within 0.3 eV of their top, the valence bands have maxima at Γ (one valley, shared by 2 bands) and at Γ (one valley, 0.02 eV lower).", "The highest power factor is sought among the dopings of 10¹⁷ to 10²¹ per cm³ that give the coefficient the carriers' own sign, and leave the Fermi level within 0.5 eV of the gap. At 300, 600 and 900 K it is still rising at one of those limits."], "on_the_method": {"known_error": "In our only tests with gaps over 1 eV in r²SCAN, on three oxides and TiCoSb, whose gaps reach 2.2 eV, it fell short of all 14 measured coefficients, typically by a third."}}, "run_times": {"this_property": ["r²SCAN+SOC single point with band energies, 2 runs (10 atoms, 4×4×4 k-mesh): 8 s (bands at 20 k-points) and 15 s (bands at 63 k-points) on 16 vCPUs (AMD EPYC).", "r²SCAN+SOC single point with band energies, 2 runs (10 atoms, 4×4×4 k-mesh): 10 s (bands at 4 k-points) and 16 s (bands at 10 k-points) on 4 vCPUs (AMD EPYC).", "Gaussian-process model of a hybrid's correction to the bands, 3 runs: 1 s each on 4 vCPUs, summing to 3 s.", "HSE06+SOC single point with band energies, 2 runs (10 atoms, 3×3×3 k-mesh, light settings): 86 s (bands at 27 k-points) and 97 s (bands at 20 k-points) on 16 vCPUs (AMD EPYC).", "BoltzTraP2, band interpolation and Boltzmann transport (10 atoms, 12 bands, 69 irreducible k-points): 6 s on 4 vCPUs (Intel Xeon).", "BoltzTraP2, band interpolation and search for valleys (10 atoms, 12 bands, 69 irreducible k-points): 2 s on 4 vCPUs (Intel Xeon).", "Together these used 57 vCPU-minutes."]}}